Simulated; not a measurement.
{"formula": "TiNi", "space_group": "Pm-3m", "property": "a first look at the mean thermal expansion and, from orthorhombic up, each axis's", "method": {"name": "quasi-harmonic phonons in a learned potential, starting from the crystal as relaxed in r²SCAN", "program": "the learned potential PET-OMat", "settings": {"potential": "PET-OMat"}, "in_general": "The potential, not DFT, relaxes the crystal, whose phonons are calculated with it pulled and pushed. Grüneisen's relation gives the expansion, at the volume of 0 K. A potential's phonons can change erratically with strain. Which axis expands most is often wrong. The potential gives the forces and stresses. Our own scripts relax the crystal and take its compliance and force constants by finite differences, phonopy interpolates those, and the scripts sum over the modes."}, "caution": "Some of these results are doubtful; see the notes after them.", "values": {"mean_linear_thermal_expansion_at_300_K_by_a_learned_potential_in_10⁻⁶/K": null, "mean_linear_thermal_expansion_from_300_to_1000_K_by_a_learned_potential_in_10⁻⁶/K": null, "mean_Grüneisen_parameter_at_300_K_by_a_learned_potential": null, "thermal_pressure_coefficient_at_300_K_by_a_learned_potential_in_MPa/K": null, "Reuss_bulk_modulus_at_300_K_by_a_learned_potential_in_GPa": null, "heat_capacity_at_constant_pressure_at_300_K_by_a_learned_potential_in_J/(K·mol_of_atoms)": null, "thermal_expansion_along_a_at_300_K_by_a_learned_potential_in_10⁻⁶/K": null, "thermal_expansion_along_b_at_300_K_by_a_learned_potential_in_10⁻⁶/K": null, "thermal_expansion_along_c_at_300_K_by_a_learned_potential_in_10⁻⁶/K": null}, "structure": {"cell": {"a": 2.988}, "sites": [["Ti", "1a", 0, 0, 0], ["Ni", "1b", 0.5, 0.5, 0.5]], "relaxed_in": "r²SCAN", "starting_structure": "a calculated one from the Materials Project"}, "notes_on_the_results": {"notes": ["Thermal expansion, quasi-harmonic to first order, in the learned potential PET-OMat, which learned PBE: not settled, since on a structure that the potential relaxed and DFT didn't, the crystal's phonons, averaged over its pulls and pushes, have an imaginary mode of 70i cm⁻¹ at q = (0.47, 0.47, 0.03), which has 91% of its kinetic energy on Ni. It may be unstable, or turn so under a slight strain, but a potential can also invent such a mode. Here q is in the reciprocal axes of the conventional cell."]}, "run_times": {"this_calculation": ["The learned potential PET-OMat, relaxation (2 atoms): 9 s on 4 vCPUs (AMD EPYC).", "The learned potential PET-OMat, relaxation, and quasi-harmonic phonons in supercells (2-atom unit cell): 25 s on 4 vCPUs (AMD EPYC).", "Together these used 2.3 vCPU-minutes."]}}